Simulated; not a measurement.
{"material": "Sb in Ag", "family": "solutes and stacking faults in silver and gold", "design": {"metal": "Ag", "solute": "Sb"}, "subject": "A solute's effect on the intrinsic stacking fault of an fcc metal", "method": "The DFT code: r²SCAN with PAW at 420 eV and Gaussian smearing of 0.2 eV, extrapolated to none. Periodic stacks of six close-packed layers of four atoms, with and without an intrinsic fault, have their atoms relaxed in a fixed cell, on a mesh of 15×15×5 k-points, or 17×17×6 in Cu. A solute's volume comes from the stress in a cube of 108 atoms, which the learned potential PET-OMat relaxes first. It has 6×6×6 k-points, or 3×3×3 where a solute off centre leaves too little symmetry, which moved three solutes' volumes by 0.3 to 0.8 Å³. Solutes from Ti to Co, Nb to Ru and Ta to Os are given a starting spin. If PET-OMat finds that a rattle lowers any stack with the solute, all four start from its rattled minima. Those stacks, and the ones with spin in Ag or Au, have 11×11×4 k-points, or 13×13×5 in Cu.", "check_against_measurements": {"summary": "Six pure metals' faults were compared with the medians of electron microscopy's values (among them Cockayne 1971, Stobbs 1971, Jenkins 1972, Carter 1977, Mills 1989 and Balk 2001), and the ratio between two of them was about 30% off. Five solutes' slopes were 1.6 mJ/m² off for each at.%, against 2.7 for predicting no change: Sn in Ag (Ruff 1967), and in Cu, where ours were all steeper, Al (Carter 1977 and others), Mn (Phil. Mag. A 56, 161, 1987), Zn (Howie 1961) and Ge (J. Phys. Soc. Japan 18 Suppl. II, 118, 1963), the last two being single alloys of 8 to 10 at.% that we set against other studies' pure Cu. A sixth, Mg in Al (Kritzinger 1967), whose measured change is within its own error, was missed by 36. Those slopes took the pure metal as the zero. After tests in thicker stacks the third layer replaced it, and the same five are then 0.95 mJ/m² off, which is no fresh test. Differences between solutes were tested only within Cu, while nothing checks a solute in Au or the added volume.", "properties": {"slope of the stacking-fault energy": {"bar": "missed, with an error of 1.6 mJ/m² on five solutes in Cu and Ag, which is just at the bar and beats the 2.7 of predicting no change, though counting an imprecise measurement in Al would make both about 15, and the slope's zero has since been changed", "least_change_taken_as_resolved": "2.4 mJ/m² per at.%"}}}, "limits": "All is at 0 K. The solute takes the place of a metal atom and lies at random, so it doesn't gather at the fault, and whether it would dissolve or precipitate isn't tested. Each solute has six images of itself two bond lengths away in its layer, with their spins parallel. The third layer is the slope's zero, which leaves out whatever the solute does from afar, as by swelling the lattice. For six solutes in Cu, five of them picked since their third layer lay far from the pure metal's value, stacks of twelve layers gave slopes within 1.0 mJ/m² of these with their own farthest layer as the zero, and within 2.6 with the pure metal as the zero. All four slopes that were checked in Cu were 0.4 to 1.2 mJ/m² too negative, so the sign of a slope smaller than that is unsure. A solute with spin starts from one state in each cell, and no lower one is sought. In the DFT code, another start lowered the unrelaxed stack with the solute beside the fault by 0.04 to 0.06 eV for Ti in Ag, by 0.02 for V in Au, and by under 0.01 for six other pairs. There 0.01 eV is 0.4 mJ/m² in the slope, so the sign of Ti's in Ag is unsure.", "values": [{"property": "volume that one dissolved atom adds", "value": 8.054, "unit": "Å³"}, {"property": "stacking-fault energy of the pure metal", "value": 18.212, "unit": "mJ/m²"}, {"property": "slope of the stacking-fault energy", "value": -2.631, "unit": "mJ/m² per at.%"}], "report": "Ag is fcc here, with a = 4.105 Å and a bulk modulus of 102 GPa.\nIn the grain, Sb (in place of one Ag, 12 neighbours at 2.95 Å and the next at 4.13) changes the volume by +8.05 Å³, or +47% of one Ag atom's. The learned potential PET-OMat relaxed that cell, and r²SCAN's forces on it were too small to ask for a further step.\nAt 0 K, the intrinsic stacking fault of pure Ag costs 18.2 mJ/m². With Sb as a quarter of the first, second or third layer from the fault, it costs -3.4, 8.4 or 19.0. In so thin a stack the solute's images can shift all three alike, so the third is taken as the zero. A random solution has the first two's differences from it on both sides of the fault, so each at.% changes the fault's energy by -2.63 mJ/m².", "cells": [{"cell": "clean grain", "dft_version": "0.2.0", "k_mesh": [6, 6, 6], "energy_eV": -821225.5032094361, "stress_GPa": [[0.0319, -0.0, 0.0], [-0.0, 0.0319, -0.0], [0.0, -0.0, 0.0319]], "total_site_moment_bohr_magnetons": 0.0, "start_made_by": "the ideal lattice", "start_angstrom": {"symbols": ["Ag", "Ag", "Ag", "Ag", "Ag", "Ag", "Ag", "Ag", "Ag", "Ag", "Ag", "Ag", "Ag", "Ag", "Ag", "Ag", "Ag", "Ag", "Ag", "Ag", "Ag", "Ag", "Ag", "Ag", "Ag", "Ag", "Ag", "Ag", "Ag", "Ag", "Ag", "Ag", "Ag", "Ag", "Ag", "Ag", "Ag", "Ag", "Ag", "Ag", "Ag", "Ag", "Ag", "Ag", "Ag", "Ag", "Ag", "Ag", "Ag", "Ag", "Ag", "Ag", "Ag", "Ag", "Ag", "Ag", "Ag", "Ag", "Ag", "Ag", "Ag", "Ag", "Ag", "Ag", "Ag", "Ag", "Ag", "Ag", "Ag", "Ag", "Ag", "Ag", "Ag", "Ag", "Ag", "Ag", "Ag", "Ag", "Ag", "Ag", "Ag", "Ag", "Ag", "Ag", "Ag", "Ag", "Ag", "Ag", "Ag", "Ag", "Ag", "Ag", "Ag", "Ag", "Ag", "Ag", "Ag", "Ag", "Ag", "Ag", "Ag", "Ag", "Ag", "Ag", "Ag", "Ag", "Ag", "Ag"], "cell": [[12.3144, 0.0, 0.0], [0.0, 12.3144, 0.0], [0.0, 0.0, 12.3144]], "positions": [[0.0, 0.0, 0.0], [0.0, 2.0524, 2.0524], [2.0524, 0.0, 2.0524], [2.0524, 2.0524, 0.0], [0.0, 0.0, 4.1048], [0.0, 2.0524, 6.1572], [2.0524, 0.0, 6.1572], [2.0524, 2.0524, 4.1048], [0.0, 0.0, 8.2096], [0.0, 2.0524, 10.262], [2.0524, 0.0, 10.262], [2.0524, 2.0524, 8.2096], [0.0, 4.1048, 0.0], [0.0, 6.1572, 2.0524], [2.0524, 4.1048, 2.0524], [2.0524, 6.1572, 0.0], [0.0, 4.1048, 4.1048], [0.0, 6.1572, 6.1572], [2.0524, 4.1048, 6.1572], [2.0524, 6.1572, 4.1048], [0.0, 4.1048, 8.2096], [0.0, 6.1572, 10.262], [2.0524, 4.1048, 10.262], [2.0524, 6.1572, 8.2096], [0.0, 8.2096, 0.0], [0.0, 10.262, 2.0524], [2.0524, 8.2096, 2.0524], [2.0524, 10.262, 0.0], [0.0, 8.2096, 4.1048], [0.0, 10.262, 6.1572], [2.0524, 8.2096, 6.1572], [2.0524, 10.262, 4.1048], [0.0, 8.2096, 8.2096], [0.0, 10.262, 10.262], [2.0524, 8.2096, 10.262], [2.0524, 10.262, 8.2096], [4.1048, 0.0, 0.0], [4.1048, 2.0524, 2.0524], [6.1572, 0.0, 2.0524], [6.1572, 2.0524, 0.0], [4.1048, 0.0, 4.1048], [4.1048, 2.0524, 6.1572], [6.1572, 0.0, 6.1572], [6.1572, 2.0524, 4.1048], [4.1048, 0.0, 8.2096], [4.1048, 2.0524, 10.262], [6.1572, 0.0, 10.262], [6.1572, 2.0524, 8.2096], [4.1048, 4.1048, 0.0], [4.1048, 6.1572, 2.0524], [6.1572, 4.1048, 2.0524], [6.1572, 6.1572, 0.0], [4.1048, 4.1048, 4.1048], [4.1048, 6.1572, 6.1572], [6.1572, 4.1048, 6.1572], [6.1572, 6.1572, 4.1048], [4.1048, 4.1048, 8.2096], [4.1048, 6.1572, 10.262], [6.1572, 4.1048, 10.262], [6.1572, 6.1572, 8.2096], [4.1048, 8.2096, 0.0], [4.1048, 10.262, 2.0524], [6.1572, 8.2096, 2.0524], [6.1572, 10.262, 0.0], [4.1048, 8.2096, 4.1048], [4.1048, 10.262, 6.1572], [6.1572, 8.2096, 6.1572], [6.1572, 10.262, 4.1048], [4.1048, 8.2096, 8.2096], [4.1048, 10.262, 10.262], [6.1572, 8.2096, 10.262], [6.1572, 10.262, 8.2096], [8.2096, 0.0, 0.0], [8.2096, 2.0524, 2.0524], [10.262, 0.0, 2.0524], [10.262, 2.0524, 0.0], [8.2096, 0.0, 4.1048], [8.2096, 2.0524, 6.1572], [10.262, 0.0, 6.1572], [10.262, 2.0524, 4.1048], [8.2096, 0.0, 8.2096], [8.2096, 2.0524, 10.262], [10.262, 0.0, 10.262], [10.262, 2.0524, 8.2096], [8.2096, 4.1048, 0.0], [8.2096, 6.1572, 2.0524], [10.262, 4.1048, 2.0524], [10.262, 6.1572, 0.0], [8.2096, 4.1048, 4.1048], [8.2096, 6.1572, 6.1572], [10.262, 4.1048, 6.1572], [10.262, 6.1572, 4.1048], [8.2096, 4.1048, 8.2096], [8.2096, 6.1572, 10.262], [10.262, 4.1048, 10.262], [10.262, 6.1572, 8.2096], [8.2096, 8.2096, 0.0], [8.2096, 10.262, 2.0524], [10.262, 8.2096, 2.0524], [10.262, 10.262, 0.0], [8.2096, 8.2096, 4.1048], [8.2096, 10.262, 6.1572], [10.262, 8.2096, 6.1572], [10.262, 10.262, 4.1048], [8.2096, 8.2096, 8.2096], [8.2096, 10.262, 10.262], [10.262, 8.2096, 10.262], [10.262, 10.262, 8.2096]]}, "relaxed_by_dft_angstrom": {"symbols": ["Ag", "Ag", "Ag", "Ag", "Ag", "Ag", "Ag", "Ag", "Ag", "Ag", "Ag", "Ag", "Ag", "Ag", "Ag", "Ag", "Ag", "Ag", "Ag", "Ag", "Ag", "Ag", "Ag", "Ag", "Ag", "Ag", "Ag", "Ag", "Ag", "Ag", "Ag", "Ag", "Ag", "Ag", "Ag", "Ag", "Ag", "Ag", "Ag", "Ag", "Ag", "Ag", "Ag", "Ag", "Ag", "Ag", "Ag", "Ag", "Ag", "Ag", "Ag", "Ag", "Ag", "Ag", "Ag", "Ag", "Ag", "Ag", "Ag", "Ag", "Ag", "Ag", "Ag", "Ag", "Ag", "Ag", "Ag", "Ag", "Ag", "Ag", "Ag", "Ag", "Ag", "Ag", "Ag", "Ag", "Ag", "Ag", "Ag", "Ag", "Ag", "Ag", "Ag", "Ag", "Ag", "Ag", "Ag", "Ag", "Ag", "Ag", "Ag", "Ag", "Ag", "Ag", "Ag", "Ag", "Ag", "Ag", "Ag", "Ag", "Ag", "Ag", "Ag", "Ag", "Ag", "Ag", "Ag", "Ag"], "cell": [[12.3144, 0.0, 0.0], [0.0, 12.3144, 0.0], [0.0, 0.0, 12.3144]], "positions": [[0.0, 0.0, 0.0], [0.0, 2.0524, 2.0524], [2.0524, 0.0, 2.0524], [2.0524, 2.0524, 0.0], [0.0, 0.0, 4.1048], [0.0, 2.0524, 6.1572], [2.0524, 0.0, 6.1572], [2.0524, 2.0524, 4.1048], [0.0, 0.0, 8.2096], [0.0, 2.0524, 10.262], [2.0524, 0.0, 10.262], [2.0524, 2.0524, 8.2096], [0.0, 4.1048, 0.0], [0.0, 6.1572, 2.0524], [2.0524, 4.1048, 2.0524], [2.0524, 6.1572, 0.0], [0.0, 4.1048, 4.1048], [0.0, 6.1572, 6.1572], [2.0524, 4.1048, 6.1572], [2.0524, 6.1572, 4.1048], [0.0, 4.1048, 8.2096], [0.0, 6.1572, 10.262], [2.0524, 4.1048, 10.262], [2.0524, 6.1572, 8.2096], [0.0, 8.2096, 0.0], [0.0, 10.262, 2.0524], [2.0524, 8.2096, 2.0524], [2.0524, 10.262, 0.0], [0.0, 8.2096, 4.1048], [0.0, 10.262, 6.1572], [2.0524, 8.2096, 6.1572], [2.0524, 10.262, 4.1048], [0.0, 8.2096, 8.2096], [0.0, 10.262, 10.262], [2.0524, 8.2096, 10.262], [2.0524, 10.262, 8.2096], [4.1048, 0.0, 0.0], [4.1048, 2.0524, 2.0524], [6.1572, 0.0, 2.0524], [6.1572, 2.0524, 0.0], [4.1048, 0.0, 4.1048], [4.1048, 2.0524, 6.1572], [6.1572, 0.0, 6.1572], [6.1572, 2.0524, 4.1048], [4.1048, 0.0, 8.2096], [4.1048, 2.0524, 10.262], [6.1572, 0.0, 10.262], [6.1572, 2.0524, 8.2096], [4.1048, 4.1048, 0.0], [4.1048, 6.1572, 2.0524], [6.1572, 4.1048, 2.0524], [6.1572, 6.1572, 0.0], [4.1048, 4.1048, 4.1048], [4.1048, 6.1572, 6.1572], [6.1572, 4.1048, 6.1572], [6.1572, 6.1572, 4.1048], [4.1048, 4.1048, 8.2096], [4.1048, 6.1572, 10.262], [6.1572, 4.1048, 10.262], [6.1572, 6.1572, 8.2096], [4.1048, 8.2096, 0.0], [4.1048, 10.262, 2.0524], [6.1572, 8.2096, 2.0524], [6.1572, 10.262, 0.0], [4.1048, 8.2096, 4.1048], [4.1048, 10.262, 6.1572], [6.1572, 8.2096, 6.1572], [6.1572, 10.262, 4.1048], [4.1048, 8.2096, 8.2096], [4.1048, 10.262, 10.262], [6.1572, 8.2096, 10.262], [6.1572, 10.262, 8.2096], [8.2096, 0.0, 0.0], [8.2096, 2.0524, 2.0524], [10.262, 0.0, 2.0524], [10.262, 2.0524, 0.0], [8.2096, 0.0, 4.1048], [8.2096, 2.0524, 6.1572], [10.262, 0.0, 6.1572], [10.262, 2.0524, 4.1048], [8.2096, 0.0, 8.2096], [8.2096, 2.0524, 10.262], [10.262, 0.0, 10.262], [10.262, 2.0524, 8.2096], [8.2096, 4.1048, 0.0], [8.2096, 6.1572, 2.0524], [10.262, 4.1048, 2.0524], [10.262, 6.1572, 0.0], [8.2096, 4.1048, 4.1048], [8.2096, 6.1572, 6.1572], [10.262, 4.1048, 6.1572], [10.262, 6.1572, 4.1048], [8.2096, 4.1048, 8.2096], [8.2096, 6.1572, 10.262], [10.262, 4.1048, 10.262], [10.262, 6.1572, 8.2096], [8.2096, 8.2096, 0.0], [8.2096, 10.262, 2.0524], [10.262, 8.2096, 2.0524], [10.262, 10.262, 0.0], [8.2096, 8.2096, 4.1048], [8.2096, 10.262, 6.1572], [10.262, 8.2096, 6.1572], [10.262, 10.262, 4.1048], [8.2096, 8.2096, 8.2096], [8.2096, 10.262, 10.262], [10.262, 8.2096, 10.262], [10.262, 10.262, 8.2096]]}}, {"cell": "grain with one Sb", "site": "in place of one Ag, 12 neighbours at 2.95 Å and the next at 4.13", "energy_from_the_grain_eV": 0.0, "k_mesh": [6, 6, 6], "energy_eV": -820120.4581374783, "stress_GPa": [[-0.4089, -0.0, -0.0], [-0.0, -0.4089, -0.0], [-0.0, -0.0, -0.4089]], "total_site_moment_bohr_magnetons": 0.0, "start_made_by": "relaxation in the learned potential PET-OMat", "start_angstrom": {"symbols": ["Sb", "Ag", "Ag", "Ag", "Ag", "Ag", "Ag", "Ag", "Ag", "Ag", "Ag", "Ag", "Ag", "Ag", "Ag", "Ag", "Ag", "Ag", "Ag", "Ag", "Ag", "Ag", "Ag", "Ag", "Ag", "Ag", "Ag", "Ag", "Ag", "Ag", "Ag", "Ag", "Ag", "Ag", "Ag", "Ag", "Ag", "Ag", "Ag", "Ag", "Ag", "Ag", "Ag", "Ag", "Ag", "Ag", "Ag", "Ag", "Ag", "Ag", "Ag", "Ag", "Ag", "Ag", "Ag", "Ag", "Ag", "Ag", "Ag", "Ag", "Ag", "Ag", "Ag", "Ag", "Ag", "Ag", "Ag", "Ag", "Ag", "Ag", "Ag", "Ag", "Ag", "Ag", "Ag", "Ag", "Ag", "Ag", "Ag", "Ag", "Ag", "Ag", "Ag", "Ag", "Ag", "Ag", "Ag", "Ag", "Ag", "Ag", "Ag", "Ag", "Ag", "Ag", "Ag", "Ag", "Ag", "Ag", "Ag", "Ag", "Ag", "Ag", "Ag", "Ag", "Ag", "Ag", "Ag", "Ag"], "cell": [[12.3144, 0.0, 0.0], [0.0, 12.3144, 0.0], [0.0, 0.0, 12.3144]], "positions": [[0.001142, 0.002503, 0.005775], [0.001142, 2.090724, 2.093996], [2.089362, 0.002503, 2.093996], [2.089362, 2.090724, 0.005775], [0.001142, 0.002503, 4.137928], [0.001142, 2.063282, 6.162975], [2.06192, 0.002503, 6.162975], [2.058079, 2.059441, 4.117419], [0.001142, 0.002503, 8.188022], [0.001142, 2.090724, 10.231954], [2.089362, 0.002503, 10.231954], [2.058079, 2.059441, 8.208531], [0.001142, 4.134656, 0.005775], [0.001142, 6.159703, 2.066554], [2.058079, 4.114147, 2.062713], [2.06192, 6.159703, 0.005775], [0.001142, 4.114989, 4.118261], [0.001142, 6.159703, 6.162975], [2.057079, 4.110497, 6.162975], [2.057079, 6.159703, 4.113769], [0.001142, 4.114989, 8.207689], [0.001142, 6.159703, 10.259396], [2.058079, 4.114147, 10.263237], [2.057079, 6.159703, 8.212181], [0.001142, 8.184751, 0.005775], [0.001142, 10.228682, 2.093996], [2.058079, 8.205259, 2.062713], [2.089362, 10.228682, 0.005775], [0.001142, 8.204417, 4.118261], [0.001142, 10.256124, 6.162975], [2.057079, 8.208909, 6.162975], [2.058079, 10.259965, 4.117419], [0.001142, 8.204417, 8.207689], [0.001142, 10.228682, 10.231954], [2.058079, 8.205259, 10.263237], [2.058079, 10.259965, 8.208531], [4.133294, 0.002503, 0.005775], [4.112785, 2.059441, 2.062713], [6.158342, 0.002503, 2.066554], [6.158342, 2.063282, 0.005775], [4.113628, 0.002503, 4.118261], [4.109136, 2.05844, 6.162975], [6.158342, 0.002503, 6.162975], [6.158342, 2.05844, 4.113769], [4.113628, 0.002503, 8.207689], [4.112785, 2.059441, 10.263237], [6.158342, 0.002503, 10.259396], [6.158342, 2.05844, 8.212181], [4.113628, 4.114989, 0.005775], [4.109136, 6.159703, 2.061712], [6.158342, 4.110497, 2.061712], [6.158342, 6.159703, 0.005775], [4.108487, 4.109848, 4.11312], [4.108049, 6.159703, 6.162975], [6.158342, 4.10941, 6.162975], [6.158342, 6.159703, 4.112682], [4.108487, 4.109848, 8.21283], [4.109136, 6.159703, 10.264238], [6.158342, 4.110497, 10.264238], [6.158342, 6.159703, 8.213268], [4.113628, 8.204417, 0.005775], [4.112785, 10.259965, 2.062713], [6.158342, 8.208909, 2.061712], [6.158342, 10.256124, 0.005775], [4.108487, 8.209558, 4.11312], [4.109136, 10.260966, 6.162975], [6.158342, 8.209996, 6.162975], [6.158342, 10.260966, 4.113769], [4.108487, 8.209558, 8.21283], [4.112785, 10.259965, 10.263237], [6.158342, 8.208909, 10.264238], [6.158342, 10.260966, 8.212181], [8.183389, 0.002503, 0.005775], [8.203898, 2.059441, 2.062713], [10.227321, 0.002503, 2.093996], [10.227321, 2.090724, 0.005775], [8.203055, 0.002503, 4.118261], [8.207547, 2.05844, 6.162975], [10.254763, 0.002503, 6.162975], [10.258604, 2.059441, 4.117419], [8.203055, 0.002503, 8.207689], [8.203898, 2.059441, 10.263237], [10.227321, 0.002503, 10.231954], [10.258604, 2.059441, 8.208531], [8.203055, 4.114989, 0.005775], [8.207547, 6.159703, 2.061712], [10.258604, 4.114147, 2.062713], [10.254763, 6.159703, 0.005775], [8.208196, 4.109848, 4.11312], [8.208634, 6.159703, 6.162975], [10.259605, 4.110497, 6.162975], [10.259605, 6.159703, 4.113769], [8.208196, 4.109848, 8.21283], [8.207547, 6.159703, 10.264238], [10.258604, 4.114147, 10.263237], [10.259605, 6.159703, 8.212181], [8.203055, 8.204417, 0.005775], [8.203898, 10.259965, 2.062713], [10.258604, 8.205259, 2.062713], [10.227321, 10.228682, 0.005775], [8.208196, 8.209558, 4.11312], [8.207547, 10.260966, 6.162975], [10.259605, 8.208909, 6.162975], [10.258604, 10.259965, 4.117419], [8.208196, 8.209558, 8.21283], [8.203898, 10.259965, 10.263237], [10.258604, 8.205259, 10.263237], [10.258604, 10.259965, 8.208531]]}, "relaxed_by_dft_angstrom": {"symbols": ["Sb", "Ag", "Ag", "Ag", "Ag", "Ag", "Ag", "Ag", "Ag", "Ag", "Ag", "Ag", "Ag", "Ag", "Ag", "Ag", "Ag", "Ag", "Ag", "Ag", "Ag", "Ag", "Ag", "Ag", "Ag", "Ag", "Ag", "Ag", "Ag", "Ag", "Ag", "Ag", "Ag", "Ag", "Ag", "Ag", "Ag", "Ag", "Ag", "Ag", "Ag", "Ag", "Ag", "Ag", "Ag", "Ag", "Ag", "Ag", "Ag", "Ag", "Ag", "Ag", "Ag", "Ag", "Ag", "Ag", "Ag", "Ag", "Ag", "Ag", "Ag", "Ag", "Ag", "Ag", "Ag", "Ag", "Ag", "Ag", "Ag", "Ag", "Ag", "Ag", "Ag", "Ag", "Ag", "Ag", "Ag", "Ag", "Ag", "Ag", "Ag", "Ag", "Ag", "Ag", "Ag", "Ag", "Ag", "Ag", "Ag", "Ag", "Ag", "Ag", "Ag", "Ag", "Ag", "Ag", "Ag", "Ag", "Ag", "Ag", "Ag", "Ag", "Ag", "Ag", "Ag", "Ag", "Ag", "Ag"], "cell": [[12.3144, 0.0, 0.0], [0.0, 12.3144, 0.0], [0.0, 0.0, 12.3144]], "positions": [[0.001142, 0.002503, 0.005775], [0.001142, 2.090724, 2.093996], [2.089363, 0.002503, 2.093996], [2.089363, 2.090724, 0.005775], [0.001142, 0.002503, 4.137928], [0.001142, 2.063282, 6.162975], [2.061921, 0.002503, 6.162975], [2.05808, 2.059441, 4.117419], [0.001142, 0.002503, 8.188022], [0.001142, 2.090724, 10.231954], [2.089363, 0.002503, 10.231954], [2.05808, 2.059441, 8.208531], [0.001142, 4.134656, 0.005775], [0.001142, 6.159703, 2.066554], [2.05808, 4.114147, 2.062713], [2.061921, 6.159703, 0.005775], [0.001142, 4.114989, 4.118261], [0.001142, 6.159703, 6.162975], [2.057079, 4.110497, 6.162975], [2.057079, 6.159703, 4.113769], [0.001142, 4.114989, 8.207689], [0.001142, 6.159703, 10.259396], [2.05808, 4.114147, 10.263237], [2.057079, 6.159703, 8.212181], [0.001142, 8.18475, 0.005775], [0.001142, 10.228682, 2.093996], [2.05808, 8.205259, 2.062713], [2.089363, 10.228682, 0.005775], [0.001142, 8.204417, 4.118261], [0.001142, 10.256124, 6.162975], [2.057079, 8.208909, 6.162975], [2.05808, 10.259965, 4.117419], [0.001142, 8.204417, 8.207689], [0.001142, 10.228682, 10.231954], [2.05808, 8.205259, 10.263237], [2.05808, 10.259965, 8.208531], [4.133294, 0.002503, 0.005775], [4.112786, 2.059441, 2.062713], [6.158342, 0.002503, 2.066554], [6.158342, 2.063282, 0.005775], [4.113628, 0.002503, 4.118261], [4.109136, 2.05844, 6.162975], [6.158342, 0.002503, 6.162975], [6.158342, 2.05844, 4.113769], [4.113628, 0.002503, 8.207689], [4.112786, 2.059441, 10.263237], [6.158342, 0.002503, 10.259396], [6.158342, 2.05844, 8.212181], [4.113628, 4.114989, 0.005775], [4.109136, 6.159703, 2.061712], [6.158342, 4.110497, 2.061712], [6.158342, 6.159703, 0.005775], [4.108487, 4.109848, 4.11312], [4.108049, 6.159703, 6.162975], [6.158342, 4.10941, 6.162975], [6.158342, 6.159703, 4.112682], [4.108487, 4.109848, 8.21283], [4.109136, 6.159703, 10.264238], [6.158342, 4.110497, 10.264238], [6.158342, 6.159703, 8.213268], [4.113628, 8.204417, 0.005775], [4.112786, 10.259965, 2.062713], [6.158342, 8.208909, 2.061712], [6.158342, 10.256124, 0.005775], [4.108487, 8.209558, 4.11312], [4.109136, 10.260966, 6.162975], [6.158342, 8.209996, 6.162975], [6.158342, 10.260966, 4.113769], [4.108487, 8.209558, 8.21283], [4.112786, 10.259965, 10.263237], [6.158342, 8.208909, 10.264238], [6.158342, 10.260966, 8.212181], [8.183389, 0.002503, 0.005775], [8.203898, 2.059441, 2.062713], [10.227321, 0.002503, 2.093996], [10.227321, 2.090724, 0.005775], [8.203056, 0.002503, 4.118261], [8.207548, 2.05844, 6.162975], [10.254763, 0.002503, 6.162975], [10.258604, 2.059441, 4.117419], [8.203056, 0.002503, 8.207689], [8.203898, 2.059441, 10.263237], [10.227321, 0.002503, 10.231954], [10.258604, 2.059441, 8.208531], [8.203056, 4.114989, 0.005775], [8.207548, 6.159703, 2.061712], [10.258604, 4.114147, 2.062713], [10.254763, 6.159703, 0.005775], [8.208197, 4.109848, 4.11312], [8.208635, 6.159703, 6.162975], [10.259605, 4.110497, 6.162975], [10.259605, 6.159703, 4.113769], [8.208197, 4.109848, 8.21283], [8.207548, 6.159703, 10.264238], [10.258604, 4.114147, 10.263237], [10.259605, 6.159703, 8.212181], [8.203056, 8.204417, 0.005775], [8.203898, 10.259965, 2.062713], [10.258604, 8.205259, 2.062713], [10.227321, 10.228682, 0.005775], [8.208197, 8.209558, 4.11312], [8.207548, 10.260966, 6.162975], [10.259605, 8.208909, 6.162975], [10.258604, 10.259965, 4.117419], [8.208197, 8.209558, 8.21283], [8.203898, 10.259965, 10.263237], [10.258604, 8.205259, 10.263237], [10.258604, 10.259965, 8.208531]]}}, {"cell": "close-packed stack, pure, with no fault", "dft_version": "0.2.0", "k_mesh": [15, 15, 5], "energy_eV": -182494.56517566176, "stress_GPa": [[0.1023, 0.0, 0.0], [0.0, 0.1023, 0.0], [0.0, 0.0, -0.0302]], "total_site_moment_bohr_magnetons": 0.0, "start_made_by": "the ideal lattice", "start_angstrom": {"symbols": ["Ag", "Ag", "Ag", "Ag", "Ag", "Ag", "Ag", "Ag", "Ag", "Ag", "Ag", "Ag", "Ag", "Ag", "Ag", "Ag", "Ag", "Ag", "Ag", "Ag", "Ag", "Ag", "Ag", "Ag"], "cell": [[5.805347, -0.0, 0.0], [2.902673, 5.027578, 0.0], [0.0, 0.0, 14.220137]], "positions": [[0.0, 0.0, 0.0], [1.451337, 2.513789, 0.0], [2.902673, -0.0, 0.0], [4.35401, 2.513789, 0.0], [1.451337, 0.83793, 2.370023], [2.902673, 3.351718, 2.370023], [4.35401, 0.83793, 2.370023], [5.805347, 3.351718, 2.370023], [2.902673, 1.675859, 4.740046], [4.35401, 4.189648, 4.740046], [5.805347, 1.675859, 4.740046], [7.256683, 4.189648, 4.740046], [4.35401, 2.513789, 7.110069], [2.902673, 0.0, 7.110069], [1.451337, 2.513789, 7.110069], [-0.0, 0.0, 7.110069], [5.805347, 3.351718, 9.480091], [4.35401, 0.83793, 9.480091], [2.902673, 3.351718, 9.480091], [1.451337, 0.83793, 9.480091], [7.256683, 4.189648, 11.850114], [5.805347, 1.675859, 11.850114], [4.35401, 4.189648, 11.850114], [2.902673, 1.675859, 11.850114]]}, "relaxed_by_dft_angstrom": {"symbols": ["Ag", "Ag", "Ag", "Ag", "Ag", "Ag", "Ag", "Ag", "Ag", "Ag", "Ag", "Ag", "Ag", "Ag", "Ag", "Ag", "Ag", "Ag", "Ag", "Ag", "Ag", "Ag", "Ag", "Ag"], "cell": [[5.805347, 0.0, 0.0], [2.902673, 5.027578, 0.0], [0.0, 0.0, 14.220137]], "positions": [[-0.0, -0.0, 0.0], [1.451336, 2.513789, 0.0], [2.902674, -0.0, 0.0], [4.35401, 2.513789, 0.0], [1.451337, 0.837929, 2.370023], [2.902673, 3.351718, 2.370023], [4.35401, 0.837929, 2.370023], [5.805347, 3.351718, 2.370023], [2.902673, 1.675859, 4.740046], [4.35401, 4.189648, 4.740046], [5.805347, 1.675859, 4.740046], [7.256683, 4.189648, 4.740046], [4.35401, 2.513789, 7.110069], [2.902674, -0.0, 7.110069], [1.451336, 2.513789, 7.110069], [-0.0, -0.0, 7.110069], [5.805347, 3.351718, 9.480091], [4.35401, 0.837929, 9.480091], [2.902673, 3.351718, 9.480091], [1.451337, 0.837929, 9.480091], [7.256683, 4.189648, 11.850114], [5.805347, 1.675859, 11.850114], [4.35401, 4.189648, 11.850114], [2.902673, 1.675859, 11.850114]]}}, {"cell": "close-packed stack, pure, with a fault", "dft_version": "0.2.0", "k_mesh": [15, 15, 5], "energy_eV": -182494.53199913597, "stress_GPa": [[0.1084, -0.0008, 0.0215], [-0.0008, 0.1075, -0.0124], [0.0215, -0.0124, -0.2204]], "total_site_moment_bohr_magnetons": 0.0, "start_made_by": "the ideal lattice", "start_angstrom": {"symbols": ["Ag", "Ag", "Ag", "Ag", "Ag", "Ag", "Ag", "Ag", "Ag", "Ag", "Ag", "Ag", "Ag", "Ag", "Ag", "Ag", "Ag", "Ag", "Ag", "Ag", "Ag", "Ag", "Ag", "Ag"], "cell": [[5.805347, -0.0, 0.0], [2.902673, 5.027578, 0.0], [-1.451337, 0.83793, 14.220137]], "positions": [[0.0, 0.0, 0.0], [1.451337, 2.513789, 0.0], [2.902673, -0.0, 0.0], [4.35401, 2.513789, 0.0], [1.451337, 0.83793, 2.370023], [2.902673, 3.351718, 2.370023], [4.35401, 0.83793, 2.370023], [5.805347, 3.351718, 2.370023], [2.902673, 1.675859, 4.740046], [4.35401, 4.189648, 4.740046], [5.805347, 1.675859, 4.740046], [7.256683, 4.189648, 4.740046], [4.35401, 2.513789, 7.110069], [5.805347, 5.027578, 7.110069], [1.451337, 2.513789, 7.110069], [2.902673, 5.027578, 7.110069], [5.805347, 3.351718, 9.480091], [4.35401, 0.83793, 9.480091], [2.902673, 3.351718, 9.480091], [1.451337, 0.83793, 9.480091], [1.451337, 4.189648, 11.850114], [0.0, 1.675859, 11.850114], [4.35401, 4.189648, 11.850114], [2.902673, 1.675859, 11.850114]]}, "relaxed_by_dft_angstrom": {"symbols": ["Ag", "Ag", "Ag", "Ag", "Ag", "Ag", "Ag", "Ag", "Ag", "Ag", "Ag", "Ag", "Ag", "Ag", "Ag", "Ag", "Ag", "Ag", "Ag", "Ag", "Ag", "Ag", "Ag", "Ag"], "cell": [[5.805347, 0.0, 0.0], [2.902673, 5.027578, 0.0], [-1.451337, 0.83793, 14.220137]], "positions": [[-0.00011, 6.3e-05, 0.003446], [1.451227, 2.513852, 0.003446], [2.902564, 6.3e-05, 0.003446], [4.3539, 2.513852, 0.003446], [1.451288, 0.837958, 2.375123], [2.902624, 3.351747, 2.375123], [4.353961, 0.837958, 2.375123], [5.805298, 3.351747, 2.375123], [2.902654, 1.67587, 4.741737], [4.353991, 4.189659, 4.741737], [5.805328, 1.67587, 4.741737], [7.256664, 4.189659, 4.741737], [4.354029, 2.513778, 7.108378], [5.805366, 5.027567, 7.108378], [1.451356, 2.513778, 7.108378], [2.902692, 5.027567, 7.108378], [5.805396, 3.35169, 9.474992], [4.354059, 0.837901, 9.474992], [2.902722, 3.35169, 9.474992], [1.451386, 0.837901, 9.474992], [1.451446, 4.189585, 11.846668], [0.00011, 1.675796, 11.846668], [4.35412, 4.189585, 11.846668], [2.902783, 1.675796, 11.846668]]}}, {"cell": "close-packed stack, one Sb, with no fault", "k_mesh": [15, 15, 5], "energy_eV": -181389.42049701445, "stress_GPa": [[0.1142, 0.0, -0.0], [0.0, 0.1142, 0.0], [-0.0, 0.0, -0.1687]], "total_site_moment_bohr_magnetons": 0.0, "start_made_by": "the ideal lattice", "start_angstrom": {"symbols": ["Sb", "Ag", "Ag", "Ag", "Ag", "Ag", "Ag", "Ag", "Ag", "Ag", "Ag", "Ag", "Ag", "Ag", "Ag", "Ag", "Ag", "Ag", "Ag", "Ag", "Ag", "Ag", "Ag", "Ag"], "cell": [[5.842116, -0.0, -0.0], [2.921058, 5.059421, -0.0], [0.0, -0.0, 14.310204]], "positions": [[0.0, 0.0, 0.0], [1.460529, 2.529711, -0.0], [2.921058, -0.0, -0.0], [4.381587, 2.529711, -0.0], [1.460529, 0.843237, 2.385034], [2.921058, 3.372947, 2.385034], [4.381587, 0.843237, 2.385034], [5.842116, 3.372947, 2.385034], [2.921058, 1.686474, 4.770068], [4.381587, 4.216184, 4.770068], [5.842116, 1.686474, 4.770068], [7.302645, 4.216184, 4.770068], [4.381587, 2.529711, 7.155102], [2.921058, -0.0, 7.155102], [1.460529, 2.529711, 7.155102], [-0.0, -0.0, 7.155102], [5.842116, 3.372947, 9.540136], [4.381587, 0.843237, 9.540136], [2.921058, 3.372947, 9.540136], [1.460529, 0.843237, 9.540136], [7.302645, 4.216184, 11.92517], [5.842116, 1.686474, 11.92517], [4.381587, 4.216184, 11.92517], [2.921058, 1.686474, 11.92517]]}, "relaxed_by_dft_angstrom": {"symbols": ["Sb", "Ag", "Ag", "Ag", "Ag", "Ag", "Ag", "Ag", "Ag", "Ag", "Ag", "Ag", "Ag", "Ag", "Ag", "Ag", "Ag", "Ag", "Ag", "Ag", "Ag", "Ag", "Ag", "Ag"], "cell": [[5.842116, 0.0, 0.0], [2.921058, 5.059421, 0.0], [0.0, 0.0, 14.310204]], "positions": [[0.0, 0.0, 0.0], [1.460529, 2.529711, 0.0], [2.921058, 0.0, 0.0], [4.381587, 2.529711, -0.0], [1.478954, 0.853875, 2.45086], [2.921058, 3.351672, 2.45086], [4.363162, 0.853875, 2.45086], [5.842116, 3.372947, 2.436912], [2.921058, 1.686474, 4.801996], [4.380871, 4.216598, 4.796528], [5.842116, 1.685647, 4.796528], [7.303361, 4.216598, 4.796528], [4.381587, 2.529711, 7.155102], [2.921058, 0.0, 7.155102], [1.460529, 2.529711, 7.155102], [0.0, 0.0, 7.155102], [5.842116, 3.372947, 9.508208], [4.382303, 0.842823, 9.513676], [2.921058, 3.373775, 9.513676], [1.459813, 0.842823, 9.513676], [7.28422, 4.205547, 11.859344], [5.842116, 1.707749, 11.859344], [4.400012, 4.205547, 11.859344], [2.921058, 1.686474, 11.873292]]}}, {"cell": "close-packed stack, one Sb in layer 1 from a fault", "k_mesh": [15, 15, 5], "energy_eV": -181389.42678645704, "stress_GPa": [[0.1155, -0.0038, -0.0198], [-0.0038, 0.1112, 0.0114], [-0.0198, 0.0114, -0.1208]], "total_site_moment_bohr_magnetons": 0.0, "start_made_by": "the ideal lattice", "start_angstrom": {"symbols": ["Sb", "Ag", "Ag", "Ag", "Ag", "Ag", "Ag", "Ag", "Ag", "Ag", "Ag", "Ag", "Ag", "Ag", "Ag", "Ag", "Ag", "Ag", "Ag", "Ag", "Ag", "Ag", "Ag", "Ag"], "cell": [[5.842116, -0.0, -0.0], [2.921058, 5.059421, -0.0], [-1.460529, 0.843237, 14.310204]], "positions": [[0.0, 0.0, 0.0], [1.460529, 2.529711, -0.0], [2.921058, -0.0, -0.0], [4.381587, 2.529711, -0.0], [1.460529, 0.843237, 2.385034], [2.921058, 3.372947, 2.385034], [4.381587, 0.843237, 2.385034], [5.842116, 3.372947, 2.385034], [2.921058, 1.686474, 4.770068], [4.381587, 4.216184, 4.770068], [5.842116, 1.686474, 4.770068], [7.302645, 4.216184, 4.770068], [4.381587, 2.529711, 7.155102], [5.842116, 5.059421, 7.155102], [1.460529, 2.529711, 7.155102], [2.921058, 5.059421, 7.155102], [5.842116, 3.372947, 9.540136], [4.381587, 0.843237, 9.540136], [2.921058, 3.372947, 9.540136], [1.460529, 0.843237, 9.540136], [1.460529, 4.216184, 11.92517], [0.0, 1.686474, 11.92517], [4.381587, 4.216184, 11.92517], [2.921058, 1.686474, 11.92517]]}, "relaxed_by_dft_angstrom": {"symbols": ["Sb", "Ag", "Ag", "Ag", "Ag", "Ag", "Ag", "Ag", "Ag", "Ag", "Ag", "Ag", "Ag", "Ag", "Ag", "Ag", "Ag", "Ag", "Ag", "Ag", "Ag", "Ag", "Ag", "Ag"], "cell": [[5.842116, 0.0, 0.0], [2.921058, 5.059421, 0.0], [-1.460529, 0.843237, 14.310204]], "positions": [[-0.003044, 0.001758, 7.5e-05], [1.464239, 2.527568, 0.00118], [2.919864, 0.002024, 0.002124], [4.379237, 2.529732, 0.002124], [1.478307, 0.852713, 2.456184], [2.92174, 3.352813, 2.456184], [4.364493, 0.853106, 2.457388], [5.844106, 3.371798, 2.418699], [2.921229, 1.686375, 4.804507], [4.38351, 4.215074, 4.792404], [5.842209, 1.687775, 4.796783], [7.301565, 4.215453, 4.796783], [4.381434, 2.531071, 7.154716], [5.840861, 5.058874, 7.154716], [1.459855, 2.5301, 7.155866], [2.921503, 5.059164, 7.153779], [5.838126, 3.375251, 9.512556], [4.381253, 0.84343, 9.509313], [2.924222, 3.375541, 9.511779], [1.459865, 0.8392, 9.511779], [1.461716, 4.197528, 11.853626], [0.016751, 1.694774, 11.853626], [4.382899, 4.215427, 11.892389], [2.903683, 1.696505, 11.853463]]}}, {"cell": "close-packed stack, one Sb in layer 2 from a fault", "k_mesh": [15, 15, 5], "energy_eV": -181389.40492505083, "stress_GPa": [[0.1346, -0.0108, -0.0167], [-0.0108, 0.1221, 0.0096], [-0.0167, 0.0096, -0.2429]], "total_site_moment_bohr_magnetons": 0.0, "start_made_by": "the ideal lattice", "start_angstrom": {"symbols": ["Ag", "Ag", "Ag", "Ag", "Sb", "Ag", "Ag", "Ag", "Ag", "Ag", "Ag", "Ag", "Ag", "Ag", "Ag", "Ag", "Ag", "Ag", "Ag", "Ag", "Ag", "Ag", "Ag", "Ag"], "cell": [[5.842116, -0.0, -0.0], [2.921058, 5.059421, -0.0], [-1.460529, 0.843237, 14.310204]], "positions": [[0.0, 0.0, 0.0], [1.460529, 2.529711, -0.0], [2.921058, -0.0, -0.0], [4.381587, 2.529711, -0.0], [1.460529, 0.843237, 2.385034], [2.921058, 3.372947, 2.385034], [4.381587, 0.843237, 2.385034], [5.842116, 3.372947, 2.385034], [2.921058, 1.686474, 4.770068], [4.381587, 4.216184, 4.770068], [5.842116, 1.686474, 4.770068], [7.302645, 4.216184, 4.770068], [4.381587, 2.529711, 7.155102], [5.842116, 5.059421, 7.155102], [1.460529, 2.529711, 7.155102], [2.921058, 5.059421, 7.155102], [5.842116, 3.372947, 9.540136], [4.381587, 0.843237, 9.540136], [2.921058, 3.372947, 9.540136], [1.460529, 0.843237, 9.540136], [1.460529, 4.216184, 11.92517], [0.0, 1.686474, 11.92517], [4.381587, 4.216184, 11.92517], [2.921058, 1.686474, 11.92517]]}, "relaxed_by_dft_angstrom": {"symbols": ["Ag", "Ag", "Ag", "Ag", "Sb", "Ag", "Ag", "Ag", "Ag", "Ag", "Ag", "Ag", "Ag", "Ag", "Ag", "Ag", "Ag", "Ag", "Ag", "Ag", "Ag", "Ag", "Ag", "Ag"], "cell": [[5.842116, 0.0, 0.0], [2.921058, 5.059421, 0.0], [-1.460529, 0.843237, 14.310204]], "positions": [[-0.018718, -0.010583, -0.062344], [1.460336, 2.551212, -0.062344], [2.938322, -0.009967, -0.062739], [4.381746, 2.529619, -0.048203], [1.459322, 0.843934, 2.385692], [2.921721, 3.372565, 2.387879], [4.381161, 0.84339, 2.38793], [5.841771, 3.37324, 2.38793], [2.940529, 1.696591, 4.836069], [4.382561, 4.194264, 4.836069], [5.824974, 1.696371, 4.836718], [7.304369, 4.215189, 4.820999], [4.382309, 2.529294, 7.18734], [5.841696, 5.059664, 7.177545], [1.460623, 2.528357, 7.18033], [2.922277, 5.060017, 7.18033], [5.842516, 3.373624, 9.536673], [4.381201, 0.842553, 9.536673], [2.920083, 3.37351, 9.536312], [1.460287, 0.843376, 9.538267], [1.461732, 4.21549, 11.895994], [-0.000621, 1.686832, 11.900908], [4.379105, 4.215599, 11.894006], [2.920324, 1.688916, 11.894006]]}}, {"cell": "close-packed stack, one Sb in layer 3 from a fault", "k_mesh": [15, 15, 5], "energy_eV": -181389.3855202409, "stress_GPa": [[0.1082, -0.0098, -0.0175], [-0.0098, 0.0968, 0.0101], [-0.0175, 0.0101, -0.3199]], "total_site_moment_bohr_magnetons": 0.0, "start_made_by": "the ideal lattice", "start_angstrom": {"symbols": ["Ag", "Ag", "Ag", "Ag", "Ag", "Ag", "Ag", "Ag", "Sb", "Ag", "Ag", "Ag", "Ag", "Ag", "Ag", "Ag", "Ag", "Ag", "Ag", "Ag", "Ag", "Ag", "Ag", "Ag"], "cell": [[5.842116, -0.0, -0.0], [2.921058, 5.059421, -0.0], [-1.460529, 0.843237, 14.310204]], "positions": [[0.0, 0.0, 0.0], [1.460529, 2.529711, -0.0], [2.921058, -0.0, -0.0], [4.381587, 2.529711, -0.0], [1.460529, 0.843237, 2.385034], [2.921058, 3.372947, 2.385034], [4.381587, 0.843237, 2.385034], [5.842116, 3.372947, 2.385034], [2.921058, 1.686474, 4.770068], [4.381587, 4.216184, 4.770068], [5.842116, 1.686474, 4.770068], [7.302645, 4.216184, 4.770068], [4.381587, 2.529711, 7.155102], [5.842116, 5.059421, 7.155102], [1.460529, 2.529711, 7.155102], [2.921058, 5.059421, 7.155102], [5.842116, 3.372947, 9.540136], [4.381587, 0.843237, 9.540136], [2.921058, 3.372947, 9.540136], [1.460529, 0.843237, 9.540136], [1.460529, 4.216184, 11.92517], [0.0, 1.686474, 11.92517], [4.381587, 4.216184, 11.92517], [2.921058, 1.686474, 11.92517]]}, "relaxed_by_dft_angstrom": {"symbols": ["Ag", "Ag", "Ag", "Ag", "Ag", "Ag", "Ag", "Ag", "Sb", "Ag", "Ag", "Ag", "Ag", "Ag", "Ag", "Ag", "Ag", "Ag", "Ag", "Ag", "Ag", "Ag", "Ag", "Ag"], "cell": [[5.842116, 0.0, 0.0], [2.921058, 5.059421, 0.0], [-1.460529, 0.843237, 14.310204]], "positions": [[-5.6e-05, 3.2e-05, -0.02994], [1.461424, 2.529194, -0.023629], [2.920893, 0.001225, -0.022589], [4.380443, 2.529241, -0.022589], [1.440982, 0.833678, 2.323765], [2.919563, 3.394655, 2.323765], [4.398684, 0.833366, 2.323982], [5.840415, 3.37393, 2.341138], [2.922452, 1.685669, 4.771527], [4.381364, 4.216313, 4.7711], [5.842741, 1.686715, 4.771594], [7.302749, 4.215522, 4.771594], [4.400949, 2.540478, 7.219028], [5.842472, 5.037269, 7.219028], [1.443762, 2.539391, 7.220613], [2.921884, 5.058944, 7.201517], [5.842038, 3.372993, 9.568718], [4.381014, 0.843568, 9.557802], [2.921781, 3.372067, 9.563621], [1.461653, 0.843051, 9.563621], [1.460776, 4.218027, 11.919018], [-0.001472, 1.685339, 11.919018], [4.380922, 4.216568, 11.927282], [2.922191, 1.68582, 11.923055]]}}], "run_times": ["r²SCAN equation of state in the DFT code (1 atoms): 14 s on 16 vCPUs (Intel Xeon).", "vibrations with the learned potential PET-OMat (108 atoms): 63 s on 16 vCPUs (Intel Xeon).", "search for sites, and vibrations, with the learned potential PET-OMat (108 atoms): 82 s on 16 vCPUs (AMD EPYC).", "r²SCAN relaxation, 4 runs (24 to 108 atoms): 33 to 286 s each on 16 vCPUs (AMD EPYC, Intel Xeon).", "r²SCAN relaxation, 4 runs (24 atoms): 87 to 701 s each on 60 vCPUs (AMD EPYC).", "search for states of lower symmetry with the learned potential PET-OMat (24 atoms): 22 s on 16 vCPUs (Intel Xeon)."]}